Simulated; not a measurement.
{"formula": "KTl2USe4", "space_group": "P2/m", "property": "band gap", "method": {"name": "HSE06, without phonons or spin–orbit coupling", "program": "dft", "known_error": "We have no test on such magnets, and in our tests on four magnetic dioxides of actinides HSE06 missed the measured gap by 0.3 eV on average."}, "notes": ["Whether the gap is direct is judged in the zone of the magnetic cell, which is twice as large as the crystal's primitive cell and folds its bands.", "Spin–orbit coupling, which is left out, may narrow this gap.", "In our tests on 202 insulators with thallium, it took 0.15 eV off the gap in the median, and up to 1.0.", "HSE06 with spin–orbit coupling isn't set up here for magnets.", "The remaining notes are on the crystal's structure and ground state.", "A partly filled 5f shell has several states in r²SCAN, and a calculation can end in one that is up to 0.1 eV per atom above the lowest, with another gap and another ranking of the magnetic orders.", "The ground state's moments on uranium are the spins alone, without the orbital moments that spin–orbit coupling brings. The real moments on uranium, and their order, may be quite different, or they may vanish.", "r²SCAN puts the filled 5f levels of uranium too high and the empty ones too low, so the real gap may be much wider than r²SCAN's.", "The ground state's two gaps alone don't show whether spin–orbit coupling has inverted the bands.", "r²SCAN+rVV10 can choose the wrong magnetic order, or give one to a crystal that really has none."], "values": {"band_gap_eV": 1.12, "gap_type": "indirect", "least_direct_gap_eV": 1.19, "band_gap_with_spin_orbit_eV": null}, "structure": {"cell": {"a": 7.682, "b": 4.265, "c": 7.85, "beta": 107.77}, "sites": [["K", "1a", 0, 0, 0], ["Tl", "1f", 0, 0.5, 0.5], ["Tl", "1g", 0.5, 0, 0.5], ["U", "1e", 0.5, 0.5, 0], ["Se", "2m", 0.2942, 0, 0.7914], ["Se", "2n", 0.2903, 0.5, 0.2163]], "relaxed_in": "r²SCAN+rVV10", "starting_structure": "a calculated one from the Alexandria database"}, "ground_state": {"method": "r²SCAN+rVV10", "program": "dft", "energy_above_hull_meV_per_atom": 45, "band_gap_eV": 0.46, "band_gap_with_spin_orbit_eV": 0.28, "magnetic_order": "antiferromagnetic"}, "run_times": {"this_property": ["HSE06 single point with band energies (16 atoms, 24 k-points, bands at 5 k-points, spin-polarised): 22 min on 16 vCPUs (Intel Xeon).", "PBEsol+U single point, 2 runs (16 atoms, 6 k-points, spin-polarised): 29 to 90 s each on 4 vCPUs (Intel Xeon).", "PBEsol+U search for the lowest filling of the orbitals (16 atoms, 6 k-points, spin-polarised, light settings): 8.8 min on 4 vCPUs (Intel Xeon).", "HSE06 single point with band energies, with its SCF unconverged, 2 runs (16 atoms, 24 k-points, bands at 5 k-points, spin-polarised): 3.0 to 4.8 min each on 32 vCPUs (Intel Xeon).", "Together these used 11 vCPU-hours."]}}